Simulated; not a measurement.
{"conductor": "IrAl (CsCl type)", "boundary": "Σ57 (227)[1-10] symmetric tilt boundary", "disorientation_deg": 44.0, "series": ["The resistance of grain boundaries in IrAl (CsCl type): symmetric tilt about [1-10]", "The resistance of the Σ57 (227)[1-10] symmetric tilt boundary in cubic conductors"], "method": "Landauer transmission at zero bias between two semi-infinite perfect crystals, from plane-wave PAW DFT in our DFT code, in PBEsol, LAK (the meta-GGA of Lebeda, Aschebrock and Kümmel) and PBEsol+SOC (with spin–orbit coupling), all on one structure. The junction's potential comes from a slab of 276 atoms, with about 15 Å or more of each crystal, k-points that span 57 Å or more, Fermi–Dirac occupations at 300 K and no search for lower electronic states. Each crystal's potential comes from a bulk run of its own. The plane waves fade out smoothly around 330 eV in PBEsol, 570 eV in LAK and 330 eV in PBEsol+SOC. The conductance per area, G, is averaged over the electrons' energies at 300 K, with the atoms at rest, and is summed over 850 inequivalent k-points in PBEsol, which the program refined. With G₁ and G₂ the perfect crystals' ballistic conductances, the specific resistance is 1/G − (1/G₁ + 1/G₂)/2, a formula that takes the arriving electrons' directions to be randomised. 1 fΩ m² is 10⁻¹⁵ Ω m². In PBEsol, LAK and PBEsol+SOC we left out the program's second self-consistent run, at 300 K and on refined k-points.", "structure_found_by": "The clean boundary is flat, ordered and at 0 K. 1,384 trials on interatomic potentials, ranked by the learned potential PET-MAD, proposed its forms, at the crystal's own composition. r²SCAN relaxed the best in a periodic bicrystal, whose boundaries are about 13 Å apart, and this is the lowest that ended soundly, or the simplest that ties with it. It was then set between two perfect crystals at r²SCAN's lattice, which were held at the offset of that bicrystal's grains, and r²SCAN relaxed the 25 Å between them again, in a slab with about 7 Å or more of each.", "tests": "On 15 ordered grain boundaries in 11 conductors, 25 Å of each crystal in the slab changed the resistance by at most 0.5%. Relaxing a region about 10 Å thicker around each of those boundaries changed its resistance by at most 2%. As a second code, SIESTA with TBtrans repeated 200 of our smaller ordered boundaries in PBEsol, on the same structures and by the same formula. Of those, 95 had a guest, and 183 were drawn at random. It gave no result on 2 more. Our DFT code's whole resistance differed from SIESTA's by a median 1.3%, and by at most 20%.", "lab_check": "We found no usable measurement of the resistance of a boundary or fault in such a compound. On elemental metals' clean boundaries this method missed its lab check, as in earlier studies, since real polycrystals resisted up to several times as much.", "doubts": ["Some of these results are doubtful; see the notes after them."], "results": {"r²SCAN": {"no_result": "It passed its time limit."}, "PBEsol": {"specific_resistance_fOhm_m2": 6.82, "conductance_per_fOhm_m2": 0.1015, "perfect_crystal's_ballistic_conductance_per_fOhm_m2": 0.33, "percent_of_channels_reflected": 69.3, "program's_estimate_of_the_k_sum's_error_in_the_conductance_percent": 0.8}, "LAK": {"specific_resistance_fOhm_m2": 9.17, "conductance_per_fOhm_m2": 0.07872, "perfect_crystal's_ballistic_conductance_per_fOhm_m2": 0.283, "percent_of_channels_reflected": 72.2, "program's_estimate_of_the_k_sum's_error_in_the_conductance_percent": 0.8}, "PBEsol+SOC": {"specific_resistance_fOhm_m2": 7.17, "conductance_per_fOhm_m2": 0.09629, "perfect_crystal's_ballistic_conductance_per_fOhm_m2": 0.311, "percent_of_channels_reflected": 69.1, "program's_estimate_of_the_k_sum's_error_in_the_conductance_percent": 0.9}}, "range_across_methods_as_percent_of_their_mean": 30.4, "resistivity_that_one_such_boundary_across_a_line_every_10_nm_would_add_uOhm_cm": {"PBEsol": 68.2, "LAK": 91.7, "PBEsol+SOC": 71.7}, "copper_calculated_likewise": {"boundary": "Σ5 (210)[001] symmetric tilt boundary", "specific_resistance_fOhm_m2": {"r²SCAN": 0.142, "PBEsol": 0.14, "LAK": 0.146}, "this_boundary's_over_that": {"PBEsol": 49, "LAK": 63}}, "the_boundary": {"about": "In r²SCAN, for the clean boundary in the periodic bicrystal. A bond joins unlike atoms within 3.24 Å. An atom is disturbed if its neighbours lie, as a root mean square, over a tenth of the shortest bond from their places in either grain.", "lattice_constants_A": [2.994, 2.994, 2.994], "energy_J_m2": 1.495, "excess_volume_A3_per_A2": 0.54, "repeat's_area_A2": 67.7, "the_boundary's_plane_is": "no mirror or glide plane", "disturbed_atoms_per_nm2": 37.0, "net_bonds_missing_per_nm2": 19.2, "shortest_distances_A": {"bicrystal": {"Al–Al": 2.64, "Al–Ir": 2.41, "Ir–Ir": 2.59}, "bulk": {"Al–Al": 2.99, "Al–Ir": 2.59, "Ir–Ir": 2.99}}}, "its_electrons": {"method": "PBEsol", "percent_reflected_at_0.15_eV_below_the_Fermi_level_at_it_and_0.15_eV_above": [63, 69, 70]}, "structure": {"repeat_in_the_plane_A": [[4.2336, 0.0, 0.0], [-2.1168, 15.9815, 0.0]], "lower_crystal": {"fills_the_heights_below_A": 0.664, "vectors_A": [[4.2336, 0.0, 0.0], [2.1168, 15.9815, 0.0], [-2.1168, -7.0094, 0.3965]], "atoms_A": [["Ir", 1.058, 8.072, 6.711], ["Al", 1.058, 9.474, 8.892]]}, "atoms_between_A": [["Ir", 1.058, 1.332, 0.772], ["Al", 3.175, 5.827, 0.957], ["Ir", 1.058, 10.309, 1.177], ["Al", -1.058, 14.779, 1.353], ["Ir", 3.175, 3.297, 1.555], ["Al", 1.058, 7.791, 1.76], ["Ir", -1.058, 12.257, 1.975], ["Al", 3.175, 0.761, 2.146], ["Ir", 1.058, 5.263, 2.346], ["Al", -1.058, 9.742, 2.568], ["Ir", 1.058, 14.217, 2.744], ["Al", 1.058, 2.727, 2.937], ["Ir", 3.175, 7.225, 3.142], ["Al", 1.058, 11.693, 3.367], ["Ir", 1.058, 0.187, 3.534], ["Al", 3.175, 4.696, 3.734], ["Ir", 1.058, 9.18, 3.957], ["Al", -1.058, 13.643, 4.154], ["Ir", 3.175, 2.159, 4.299], ["Al", 1.058, 6.662, 4.542], ["Ir", -1.058, 11.128, 4.765], ["Al", 1.058, 15.595, 4.927], ["Ir", 1.058, 4.123, 5.103], ["Al", -1.058, 8.618, 5.366], ["Ir", 1.058, 13.084, 5.527], ["Al", 1.058, 1.574, 5.7], ["Ir", 3.175, 6.096, 5.894], ["Al", 1.058, 10.573, 6.185], ["Ir", -1.058, 15.024, 6.322], ["Al", 3.175, 3.543, 6.484], ["Ir", 1.058, 8.056, 6.724], ["Al", -1.058, 12.512, 6.984], ["Ir", 3.175, 1.01, 7.043], ["Al", 1.058, 5.528, 7.3], ["Ir", -1.058, 10.001, 7.565], ["Al", 1.058, 14.444, 7.742], ["Ir", 1.058, 2.962, 7.84], ["Al", 3.175, 7.499, 8.162], ["Ir", 1.058, 11.956, 8.331], ["Al", 1.058, 0.42, 8.508], ["Ir", 3.175, 4.936, 8.606], ["Al", 1.058, 9.424, 8.993], ["Ir", -1.058, 13.883, 9.15], ["Al", 3.175, 2.346, 9.223], ["Ir", 1.058, 6.903, 9.454], ["Ir", 1.058, 15.824, 9.847], ["Al", -1.058, 11.384, 9.862], ["Al", 1.058, 4.311, 9.999], ["Ir", -1.058, 8.85, 10.37], ["Ir", 1.058, 1.802, 10.613], ["Al", 1.058, 13.394, 10.701], ["Al", 3.175, 6.369, 10.85], ["Ir", 1.058, 10.816, 11.106], ["Ir", 3.175, 3.717, 11.309], ["Al", -1.058, 15.201, 11.396], ["Al", 1.058, 8.384, 11.903], ["Al", 3.175, 1.186, 11.999], ["Ir", -1.058, 12.78, 11.999], ["Ir", 1.058, 5.69, 12.028], ["Al", 1.058, 3.198, 13.106], ["Al", 1.058, 11.945, 13.312], ["Ir", 1.058, 0.729, 13.32], ["Ir", 3.175, 7.562, 13.314], ["Al", 3.175, 5.02, 13.334], ["Ir", 1.058, 14.465, 13.831], ["Al", -1.058, 10.015, 13.996], ["Ir", 1.058, 5.585, 14.617], ["Al", 3.175, 1.15, 14.637], ["Ir", -1.058, 12.528, 14.705], ["Al", 1.058, 8.146, 14.78], ["Al", -1.058, 15.073, 15.215], ["Ir", 3.175, 3.618, 15.335], ["Ir", 1.058, 10.597, 15.512], ["Al", 3.175, 6.212, 15.83], ["Al", 1.058, 13.177, 16.034], ["Ir", 1.058, 1.672, 16.043], ["Ir", -1.058, 8.7, 16.32], ["Al", 1.058, 4.164, 16.63], ["Ir", 1.058, 15.671, 16.748], ["Al", -1.058, 11.223, 16.883], ["Ir", 1.058, 6.768, 17.218], ["Al", 3.175, 2.219, 17.401], ["Ir", -1.058, 13.728, 17.503], ["Al", 1.058, 9.273, 17.698], ["Ir", 3.175, 4.798, 18.054], ["Al", 1.058, 0.272, 18.104], ["Ir", 1.058, 11.795, 18.332], ["Al", 3.175, 7.33, 18.544], ["Ir", 1.058, 2.818, 18.807], ["Al", 1.058, 14.3, 18.898], ["Ir", -1.058, 9.846, 19.121], ["Al", 1.058, 5.368, 19.364], ["Ir", 3.175, 0.842, 19.556], ["Al", -1.058, 12.366, 19.692], ["Ir", 1.058, 7.901, 19.951], ["Al", 3.175, 3.386, 20.162], ["Ir", -1.058, 14.877, 20.316], ["Al", 1.058, 10.416, 20.5], ["Ir", 3.175, 5.937, 20.775], ["Al", 1.058, 1.417, 20.931], ["Ir", 1.058, 12.932, 21.124], ["Al", -1.058, 8.457, 21.317], ["Ir", 1.058, 3.962, 21.551], ["Al", 1.058, 15.442, 21.714], ["Ir", -1.058, 10.976, 21.904], ["Al", 1.058, 6.499, 22.127], ["Ir", 3.175, 1.99, 22.327], ["Al", -1.058, 13.496, 22.5], ["Ir", 1.058, 9.022, 22.71], ["Al", 3.175, 4.53, 22.924], ["Ir", 1.058, 0.033, 23.108], ["Al", 1.058, 11.541, 23.296], ["Ir", 3.175, 7.062, 23.521], ["Al", 1.058, 2.563, 23.71], ["Ir", 1.058, 14.063, 23.906], ["Al", -1.058, 9.583, 24.097], ["Ir", 1.058, 5.098, 24.308], ["Al", 3.175, 0.603, 24.505], ["Ir", -1.058, 12.104, 24.683], ["Al", 1.058, 7.626, 24.902], ["Ir", 3.175, 3.131, 25.086], ["Al", -1.058, 14.629, 25.299], ["Ir", 1.058, 10.149, 25.477], ["Al", 3.175, 5.66, 25.704]], "upper_crystal": {"fills_the_heights_above_A": 25.789, "vectors_A": [[-4.2336, 0.0, 0.0], [-2.1168, -15.9815, 0.0], [2.1168, 7.0094, 0.3965]], "atoms_A": [["Ir", 1.058, 7.909, 19.941], ["Al", 1.058, 6.508, 22.122]]}}, "notes_on_the_results": {"doubts": ["In PBEsol, LAK and PBEsol+SOC: a crystal's potential in the slab strays from its bulk's by over 0.15 eV somewhere, so the slab may be too short."]}, "run_times": ["r²SCAN relaxation between two leads, in our DFT code (194 atoms): 872 s on 32 vCPUs (Intel Xeon).", "r²SCAN transmission in our DFT code, in which at least one calculation stopped for want of memory (276 atoms): 655 s on 32 vCPUs (AMD EPYC).", "transmission in our DFT code, with no result as it passed its time limit: 36,004 s on 32 vCPUs (Intel Xeon).", "PBEsol transmission in our DFT code (276 atoms): 10,970 s on 32 vCPUs (AMD EPYC 9755).", "LAK transmission in our DFT code, in which at least one calculation stopped for want of memory (276 atoms): 707 s on 32 vCPUs (AMD EPYC).", "LAK transmission in our DFT code (276 atoms): 13,863 s on 32 vCPUs (Intel Xeon).", "PBEsol+SOC transmission in our DFT code (276 atoms): 2,504 s on one H100."]}